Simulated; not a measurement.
{"material": "amorphous SiO₂/largely crystalline HfO₂ with an oxide layer of 50% Al and 50% Zr", "family": "dipole layers between amorphous silica and largely crystalline hafnia", "design": {"dopant": "Al", "codopant": "Zr", "share": 50}, "added_cations_1e14_per_cm2": {"Al": 3.63, "Zr": 3.63}, "method": "Learned potentials made this structure. NEP89 quenched the two films, and PET-MAD relaxed them, and then, with every mass set to 25 u, melted the middle of the stack at 5000 K, held it at 3200 K for 4.5 ps, cooled it to 1400 K in 9 ps and then to 100 K, and relaxed it. r²SCAN at 500 eV (PAW, Γ point, dipole correction) then relaxed it for up to 12 steps, towards 0.12 eV/Å. Atoms tagged 0 stayed where the potentials put them, and those tagged 2 moved as one body. The undoped stacks' and crystalline oxides' values were calculated beforehand in the DFT code, with the same PAW files. A threshold shift is the vacuum step of a blank, which is the same stack with a layer of HfO₂, less this stack's.", "check_against_measurements": "This method missed its check: for six elements, differences between mean shifts were 0.32 V off, where 0.25 was allowed and predicting no change gives 0.44. That supports a large change's direction, and not its size. The other quantities are unchecked. Measured with Al alone, in other stacks: +40 mV for each 10¹⁴/cm² (Suarez-Segovia et al., IEEE Electron Device Letters), and +0.12 V for 0.56 nm of its oxide (Zheng et al., IEEE Transactions on Electron Devices, 2022). No measured shift was compared for Zr.", "limits": "There is no silicon channel, gate metal or fixed charge, and the layer was put at the interface by hand. The potentials have no explicit long-range electrostatics. PET-MAD's energies favour large dipoles more than r²SCAN's do, so it probably exaggerates differences between layers. The slab's free faces can set its gap. The melt's height is fixed by an assumed volume for each oxide, which the added thickness mostly repeats.", "note": "This is one small glass. Its step scatters from glass to glass by 0.6 to 1.2 V, depending on the layer, so only the mean of many is a prediction. A state's shares are as the DFT code divides it among the atoms, and another division would give other shares.", "zero_of_the_shifts": "The blank only adds HfO₂ to HfO₂, which should shift nothing, yet its vacuum step lies 0.26 ± 0.05 V from that of the stack with no layer, for an unknown cause. So the zero of these shifts is unsure by about that much, and those from the blank were mostly more negative than the measured ones.", "threshold_shift_of_all_cells_V": {"mean": 0.092, "standard_error": 0.076, "cells": 128, "mean_from_the_stack_with_no_layer": 0.357}, "r2SCAN": {"vacuum_step_hafnia_less_silica_eV": -1.991, "slab_gap_eV": 4.289, "highest_filled_state_shares": {"O": 0.96, "Si": 0.03, "Hf": 0.0, "Al": 0.01, "Zr": 0.01}, "lowest_empty_state_shares": {"O": 0.4, "Si": 0.0, "Hf": 0.57, "Al": 0.0, "Zr": 0.02}, "threshold_shift_V": 0.432, "largest_force_left_eV_per_angstrom": 0.45, "dopants": {"Al": {"effective_coordination_number": 4.29, "oxygen_bond_angstrom": 1.788, "share_of_its_oxygens_on_Si": 0.41, "share_of_its_oxygens_on_Hf": 0.59}, "Zr": {"effective_coordination_number": 4.78, "oxygen_bond_angstrom": 2.05, "share_of_its_oxygens_on_Si": 0.47, "share_of_its_oxygens_on_Hf": 0.53}}, "Si_O_Si_bridges": 41, "oxygens_on_one_Si": 14, "O_O_bonds": 0}, "structure_from_the_learned_potentials": {"cell_angstrom": [10.5, 10.5, 29.0], "elements": "O O Si O O O O Si Si O O Si O O O Si O O Si Si Si O O Si O O O Si O O Si Si O O O O O Si Si O O O Si Si O O Si O O Si O O O O O O O O O Si O Si Si O O O O Si Si O O Si O Hf O Hf O Hf Hf O O Hf Hf O O O O Hf O O O O O O O Hf O Hf O Hf O Hf O O Hf O O Hf O O O Hf O Hf O O O O O Hf O O O Hf O O O O Hf Hf O Hf Hf Hf O O O Hf O O O O O Hf O Al O O O Zr Zr O O O O O Al O O O Zr Al O O Al Zr", "tags": "0111010001010011100100100000110011000100101011101110101000011010111101111122111211212222112221121111121221112222222211111211121212211212222112221111111111111111111111", "positions_angstrom": [[2.293, 9.936, 7.295], [6.188, 9.05, 10.774], [3.614, 6.553, 11.244], [2.953, 5.086, 11.09], [10.026, 10.475, 7.5], [8.013, 2.836, 11.588], [7.614, 9.796, 6.191], [3.198, 8.731, 6.701], [0.568, 2.601, 8.768], [1.934, 8.306, 14.613], [9.346, 1.275, 5.403], [2.538, 9.192, 10.44], [1.461, 1.271, 8.776], [9.196, 4.045, 5.535], [5.58, 1.029, 10.87], [6.203, 5.642, 9.883], [7.035, 7.382, 13.046], [6.15, 9.936, 8.347], [1.002, 10.329, 8.194], [9.123, 1.817, 11.07], [3.392, 6.002, 7.577], [3.493, 7.612, 7.853], [9.415, 8.289, 11.386], [0.441, 7.893, 5.9], [5.853, 1.203, 6.385], [0.282, 7.858, 7.542], [1.754, 5.787, 7.643], [6.083, 5.442, 6.842], [7.509, 6.044, 10.742], [3.839, 9.93, 9.815], [0.398, 6.431, 8.352], [9.341, 2.633, 6.324], [5.932, 4.071, 10.276], [3.767, 2.732, 10.211], [2.081, 8.043, 5.628], [0.166, 2.857, 7.226], [4.703, 9.292, 6.219], [2.997, 4.085, 9.808], [6.062, 10.117, 6.73], [10.09, 9.16, 5.319], [7.559, 9.893, 13.777], [6.029, 2.026, 8.846], [5.55, 2.496, 15.117], [9.2, 10.286, 6.095], [1.18, 9.464, 9.593], [1.482, 3.783, 9.377], [2.232, 8.075, 13.037], [9.614, 5.577, 7.757], [10.179, 0.342, 14.706], [5.38, 2.525, 10.206], [9.794, 2.42, 9.732], [6.267, 6.156, 8.285], [7.197, 4.857, 13.309], [4.55, 5.86, 6.376], [2.347, 9.411, 12.079], [10.116, 6.56, 5.388], [7.469, 5.895, 6.069], [5.995, 3.833, 6.846], [8.076, 2.392, 7.304], [5.462, 10.167, 9.874], [2.772, 7.586, 10.351], [9.087, 5.544, 6.18], [10.084, 1.768, 13.866], [3.85, 4.76, 8.546], [9.384, 5.925, 12.353], [3.634, 7.173, 12.79], [5.073, 6.505, 10.634], [10.289, 6.948, 11.468], [6.465, 2.39, 7.328], [10.244, 1.624, 12.272], [0.238, 6.488, 9.951], [7.751, 6.022, 12.376], [6.535, 4.667, 20.038], [8.333, 0.928, 19.532], [4.735, 0.554, 21.671], [8.227, 1.816, 23.25], [3.23, 4.577, 17.199], [1.296, 6.141, 19.59], [2.265, 6.412, 16.583], [6.473, 2.967, 23.679], [5.739, 1.042, 15.808], [6.531, 8.834, 18.276], [9.973, 4.401, 22.148], [2.819, 1.917, 19.659], [4.734, 5.804, 21.666], [9.98, 0.525, 23.624], [1.224, 0.559, 21.667], [4.729, 7.063, 23.248], [6.557, 1.912, 19.675], [10.169, 1.994, 19.685], [9.983, 8.216, 23.677], [8.23, 8.532, 21.864], [4.732, 8.53, 21.859], [6.469, 9.944, 19.985], [8.36, 4.801, 18.106], [4.728, 1.816, 23.25], [4.846, 10.057, 17.838], [4.727, 5.951, 19.521], [10.149, 7.258, 19.634], [6.653, 3.454, 18.286], [8.479, 0.361, 10.851], [1.225, 1.816, 23.249], [2.966, 4.592, 19.947], [1.224, 3.283, 21.858], [1.226, 7.067, 23.244], [2.966, 9.968, 20.032], [4.482, 6.374, 15.619], [10.044, 3.559, 18.369], [6.484, 0.526, 23.622], [4.727, 3.278, 21.856], [2.977, 5.774, 23.61], [9.98, 9.653, 22.151], [8.223, 5.809, 21.667], [2.976, 4.397, 22.145], [8.225, 3.282, 21.86], [1.219, 5.807, 21.664], [4.068, 3.252, 15.204], [1.399, 2.839, 17.619], [6.19, 7.288, 19.581], [9.9, 8.734, 18.176], [1.634, 5.176, 15.233], [2.977, 8.214, 23.676], [4.664, 2.615, 18.276], [4.662, 0.839, 19.516], [10.057, 4.703, 20.037], [6.478, 5.774, 23.623], [6.718, 8.63, 16.135], [6.477, 8.216, 23.681], [5.666, 7.752, 14.653], [6.483, 9.649, 22.153], [8.235, 0.558, 21.669], [1.296, 0.618, 19.567], [8.227, 6.143, 19.546], [6.476, 4.401, 22.15], [4.501, 9.218, 14.825], [9.975, 2.968, 23.677], [2.977, 0.524, 23.618], [8.229, 7.064, 23.252], [2.976, 2.965, 23.675], [0.83, 5.374, 17.851], [9.922, 9.902, 19.975], [1.23, 8.533, 21.854], [9.974, 5.775, 23.62], [2.98, 9.649, 22.15], [8.408, 2.344, 17.939], [4.818, 4.754, 16.319], [3.058, 6.873, 18.757], [2.714, 0.501, 15.965], [0.664, 10.412, 17.775], [8.145, 10.255, 15.542], [2.088, 3.323, 15.693], [5.977, 2.458, 13.607], [0.829, 2.599, 14.431], [5.558, 5.256, 17.863], [1.088, 7.13, 12.411], [8.189, 7.617, 18.178], [7.502, 3.152, 13.193], [6.259, 3.618, 16.129], [1.13, 7.991, 17.152], [9.533, 8.98, 16.118], [7.807, 9.308, 11.842], [3.012, 3.335, 18.588], [8.626, 2.307, 14.327], [8.115, 10.171, 17.926], [4.385, 10.43, 16.097], [1.112, 9.772, 15.825]]}, "structure_after_r2SCAN": {"cell_angstrom": [10.5, 10.5, 29.0], "elements": "O O Si O O O O Si Si O O Si O O O Si O O Si Si Si O O Si O O O Si O O Si Si O O O O O Si Si O O O Si Si O O Si O O Si O O O O O O O O O Si O Si Si O O O O Si Si O O Si O Hf O Hf O Hf Hf O O Hf Hf O O O O Hf O O O O O O O Hf O Hf O Hf O Hf O O Hf O O Hf O O O Hf O Hf O O O O O Hf O O O Hf O O O O Hf Hf O Hf Hf Hf O O O Hf O O O O O Hf O Al O O O Zr Zr O O O O O Al O O O Zr Al O O Al Zr", "tags": "0111010001010011100100100000110011000100101011101110101000011010111101111122111211212222112221121111121221112222222211111211121212211212222112221111111111111111111111", "positions_angstrom": [[2.293, 9.936, 7.295], [6.221, 9.028, 10.724], [3.688, 6.564, 11.196], [3.008, 5.103, 11.083], [10.026, 10.475, 7.5], [7.852, 2.758, 11.373], [7.614, 9.796, 6.191], [3.198, 8.731, 6.701], [0.568, 2.601, 8.768], [2.076, 8.352, 14.566], [9.346, 1.275, 5.403], [2.563, 9.2, 10.402], [1.461, 1.271, 8.776], [9.196, 4.045, 5.535], [5.612, 1.001, 10.866], [6.252, 5.625, 9.864], [7.199, 7.348, 12.896], [6.15, 9.936, 8.347], [1.002, 10.329, 8.194], [9.124, 1.885, 10.982], [3.392, 6.002, 7.577], [3.493, 7.612, 7.853], [9.508, 8.228, 11.323], [0.441, 7.893, 5.9], [5.853, 1.203, 6.385], [0.282, 7.858, 7.542], [1.754, 5.787, 7.643], [6.083, 5.442, 6.842], [7.613, 5.975, 10.657], [3.852, 9.947, 9.785], [0.398, 6.431, 8.352], [9.341, 2.633, 6.324], [5.918, 4.082, 10.269], [3.794, 2.724, 10.243], [2.081, 8.043, 5.628], [0.166, 2.857, 7.226], [4.703, 9.292, 6.219], [3.022, 4.072, 9.816], [6.062, 10.117, 6.73], [10.09, 9.16, 5.319], [7.352, 9.805, 13.615], [6.029, 2.026, 8.846], [5.407, 2.743, 14.787], [9.2, 10.286, 6.095], [1.19, 9.454, 9.583], [1.5, 3.752, 9.412], [2.335, 8.102, 12.974], [9.614, 5.577, 7.757], [10.236, 0.462, 14.342], [5.413, 2.514, 10.225], [9.73, 2.463, 9.621], [6.267, 6.156, 8.285], [7.351, 4.808, 13.209], [4.55, 5.86, 6.376], [2.376, 9.445, 12.038], [10.116, 6.56, 5.388], [7.469, 5.895, 6.069], [5.995, 3.833, 6.846], [8.076, 2.392, 7.304], [5.471, 10.165, 9.859], [2.828, 7.599, 10.325], [9.087, 5.544, 6.18], [9.984, 1.971, 13.763], [3.85, 4.76, 8.546], [9.515, 5.851, 12.29], [3.737, 7.235, 12.718], [5.16, 6.518, 10.632], [10.403, 6.91, 11.447], [6.465, 2.39, 7.328], [10.258, 2.091, 12.179], [0.341, 6.434, 9.948], [7.89, 5.973, 12.281], [6.575, 4.996, 19.652], [8.361, 1.27, 19.14], [4.775, 0.916, 21.282], [8.267, 2.178, 22.86], [3.241, 4.911, 16.837], [1.332, 6.485, 19.166], [2.351, 6.816, 16.193], [6.513, 3.329, 23.289], [5.681, 1.324, 15.502], [6.532, 9.158, 17.967], [10.013, 4.764, 21.758], [2.886, 2.277, 19.362], [4.774, 6.166, 21.276], [10.02, 0.887, 23.235], [1.263, 0.921, 21.277], [4.769, 7.425, 22.858], [6.593, 2.262, 19.29], [10.185, 2.347, 19.331], [10.022, 8.579, 23.288], [8.27, 8.894, 21.474], [4.771, 8.893, 21.469], [6.524, 10.313, 19.628], [8.391, 5.131, 17.719], [4.767, 2.178, 22.861], [4.843, 10.352, 17.51], [4.763, 6.267, 19.138], [10.175, 7.574, 19.295], [6.688, 3.771, 17.888], [8.708, 0.336, 10.913], [1.264, 2.179, 22.859], [2.996, 4.944, 19.57], [1.264, 3.645, 21.468], [1.266, 7.429, 22.854], [2.978, 10.321, 19.638], [4.535, 6.717, 15.322], [10.076, 3.895, 17.999], [6.523, 0.888, 23.232], [4.766, 3.64, 21.466], [3.016, 6.136, 23.22], [10.019, 10.016, 21.761], [8.262, 6.171, 21.277], [3.015, 4.759, 21.755], [8.264, 3.644, 21.47], [1.258, 6.169, 21.274], [3.953, 3.515, 14.856], [1.475, 3.13, 17.371], [6.182, 7.619, 19.239], [9.915, 9.046, 17.867], [1.704, 5.559, 14.855], [3.017, 8.576, 23.286], [4.686, 2.943, 17.906], [4.689, 1.185, 19.142], [10.086, 5.042, 19.652], [6.517, 6.136, 23.234], [6.68, 8.902, 15.914], [6.517, 8.578, 23.291], [5.777, 8.08, 14.342], [6.522, 10.011, 21.763], [8.275, 0.921, 21.279], [1.334, 1.017, 19.173], [8.258, 6.45, 19.171], [6.515, 4.763, 21.76], [4.528, 9.486, 14.445], [10.014, 3.33, 23.288], [3.017, 0.887, 23.228], [8.268, 7.426, 22.862], [3.016, 3.328, 23.286], [0.846, 5.669, 17.46], [9.948, 10.262, 19.606], [1.269, 8.896, 21.464], [10.013, 6.137, 23.23], [3.02, 10.012, 21.761], [8.445, 2.672, 17.554], [4.822, 5.079, 15.968], [3.124, 7.193, 18.346], [2.727, 0.685, 15.638], [0.641, 10.765, 17.404], [8.153, 10.47, 15.243], [2.024, 3.742, 15.413], [5.767, 2.639, 13.254], [0.37, 2.992, 14.622], [5.601, 5.559, 17.487], [1.177, 7.147, 12.408], [8.201, 7.961, 17.887], [7.379, 3.118, 12.966], [6.187, 3.88, 15.731], [1.17, 8.311, 16.962], [9.558, 9.194, 15.815], [7.885, 9.235, 11.727], [3.054, 3.666, 18.245], [8.378, 2.098, 14.126], [8.115, 10.51, 17.526], [4.396, 10.65, 15.753], [1.143, 10.003, 15.564]]}, "run_times": ["melt and quench of 2 cells with the learned potential PET-MAD, 64 runs (166 atoms): 2,160 to 4,729 s each on 4 vCPUs (Intel Xeon).", "r²SCAN relaxation, 128 runs (166 atoms): 83 to 837 s each on 16 vCPUs (AMD EPYC, Intel Xeon).", "HSE06 single point, 4 runs (166 atoms): 379 to 714 s each on 16 vCPUs (AMD EPYC, Intel Xeon)."]}